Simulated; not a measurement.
{"material": "amorphous SiO₂/largely crystalline HfO₂ with an oxide layer of 75% Na and 25% Mo", "family": "dipole layers between amorphous silica and largely crystalline hafnia", "design": {"dopant": "Na", "codopant": "Mo", "share": 25}, "added_cations_1e14_per_cm2": {"Mo": 1.81, "Na": 5.44}, "method": "Learned potentials made this structure. NEP89 quenched the two films, and PET-MAD relaxed them, and then, with every mass set to 25 u, melted the middle of the stack at 5000 K, held it at 3200 K for 4.5 ps, cooled it to 1400 K in 9 ps and then to 100 K, and relaxed it. r²SCAN at 500 eV (PAW, Γ point, dipole correction) then relaxed it for up to 12 steps, towards 0.12 eV/Å. Atoms tagged 0 stayed where the potentials put them, and those tagged 2 moved as one body. The undoped stacks' and crystalline oxides' values were calculated beforehand in the DFT code, with the same PAW files. A threshold shift is the vacuum step of a blank, which is the same stack with a layer of HfO₂, less this stack's.", "check_against_measurements": "This method missed its check: for six elements, differences between mean shifts were 0.32 V off, where 0.25 was allowed and predicting no change gives 0.44. That supports a large change's direction, and not its size. The other quantities are unchecked. No measured shift was compared for Mo. No measured shift was compared for Na.", "limits": "There is no silicon channel, gate metal or fixed charge, and the layer was put at the interface by hand. The potentials have no explicit long-range electrostatics. PET-MAD's energies favour large dipoles more than r²SCAN's do, so it probably exaggerates differences between layers. The slab's free faces can set its gap. The melt's height is fixed by an assumed volume for each oxide, which the added thickness mostly repeats.", "note": "This is one small glass. Its step scatters from glass to glass by 0.6 to 1.2 V, depending on the layer, so only the mean of many is a prediction. A state's shares are as the DFT code divides it among the atoms, and another division would give other shares.", "zero_of_the_shifts": "The blank only adds HfO₂ to HfO₂, which should shift nothing, yet its vacuum step lies 0.26 ± 0.05 V from that of the stack with no layer, for an unknown cause. So the zero of these shifts is unsure by about that much, and those from the blank were mostly more negative than the measured ones.", "threshold_shift_of_all_cells_V": {"mean": -1.388, "standard_error": 0.07, "cells": 127, "mean_from_the_stack_with_no_layer": -1.122}, "r2SCAN": {"vacuum_step_hafnia_less_silica_eV": 0.021, "slab_gap_eV": 2.27, "highest_filled_state_shares": {"O": 0.93, "Si": 0.05, "Hf": 0.0, "Na": 0.02, "Mo": 0.0}, "lowest_empty_state_shares": {"O": 0.41, "Si": 0.02, "Hf": 0.0, "Na": 0.0, "Mo": 0.57}, "threshold_shift_V": -1.287, "largest_force_left_eV_per_angstrom": 0.156, "dopants": {"Mo": {"effective_coordination_number": 3.92, "oxygen_bond_angstrom": 1.779, "share_of_its_oxygens_on_Si": 0.44, "share_of_its_oxygens_on_Hf": 0.22}, "Na": {"effective_coordination_number": 3.72, "oxygen_bond_angstrom": 2.353, "share_of_its_oxygens_on_Si": 0.73, "share_of_its_oxygens_on_Hf": 0.36}}, "Si_O_Si_bridges": 42, "oxygens_on_one_Si": 12, "O_O_bonds": 0}, "structure_from_the_learned_potentials": {"cell_angstrom": [10.5, 10.5, 29.0], "elements": "O O Si O O O O O O Si Si O Si Si Si O O O Si O O O Si O O O Si Si O O Si O O O Si O Si O O Si O O O O O Si O Si O Si Si O O Si Si Si O O O O O Si O O O O Si Si O O O O Hf O O Hf Hf O O Hf O O O Hf O O O O O O O O O Hf O O O Hf Hf O O Hf O Hf O O Hf O Hf O Hf O O O Hf O Hf Hf O O O O O Hf Hf O Hf Hf Hf Hf O O O O O O Hf O O O O Hf O O O Na Na O O O O O Mo O Na Mo O Na O Na Na", "tags": "01111011100000101111101111100001011011100010001001100011011011101101010121122121111122211211222211222111122221212111122222112112111111221122222211111111111111111", "positions_angstrom": [[4.499, 5.243, 8.128], [9.846, 2.832, 9.499], [3.186, 2.33, 15.978], [5.102, 9.368, 14.518], [3.738, 5.508, 13.047], [5.368, 9.921, 7.957], [4.152, 1.634, 17.091], [9.088, 9.397, 15.991], [10.37, 7.012, 10.14], [0.792, 3.009, 8.778], [7.914, 2.068, 6.504], [8.447, 5.785, 8.637], [2.76, 0.124, 5.763], [0.438, 2.083, 5.993], [8.968, 7.238, 9.31], [2.792, 8.955, 5.35], [10.391, 7.706, 12.775], [8.96, 8.385, 8.265], [0.728, 7.253, 11.524], [7.908, 7.575, 10.598], [7.712, 9.483, 13.784], [0.823, 3.657, 5.609], [6.538, 7.124, 11.282], [5.952, 1.149, 9.938], [9.073, 1.223, 14.705], [8.24, 1.332, 11.201], [1.708, 2.115, 11.472], [3.788, 9.513, 8.151], [1.086, 4.467, 8.059], [6.609, 2.054, 5.499], [2.963, 7.455, 6.181], [5.396, 6.919, 10.115], [4.731, 3.863, 5.873], [2.898, 1.065, 15.008], [4.962, 5.451, 9.646], [4.02, 1.155, 5.345], [2.791, 4.895, 11.851], [1.95, 8.36, 11.28], [0.579, 10.313, 10.097], [8.201, 5.135, 7.18], [9.337, 1.757, 5.75], [6.716, 5.608, 6.611], [0.138, 2.248, 11.9], [8.079, 3.522, 7.208], [2.84, 0.066, 7.383], [6.01, 0.874, 8.373], [3.72, 4.873, 10.516], [5.057, 2.26, 6.031], [9.622, 5.495, 6.41], [9.326, 2.573, 11.012], [6.609, 1.394, 11.417], [3.342, 8.028, 7.658], [1.396, 0.926, 5.303], [5.08, 5.308, 6.598], [1.99, 9.861, 10.636], [6.917, 4.245, 11.359], [7.493, 1.018, 7.694], [2.413, 0.679, 11.664], [3.908, 3.579, 15.179], [1.676, 6.366, 6.198], [1.484, 5.774, 11.714], [6.145, 9.462, 13.31], [1.905, 2.611, 9.878], [4.261, 6.503, 5.8], [3.355, 9.784, 9.684], [6.124, 2.882, 11.832], [0.707, 5.04, 6.547], [8.214, 10.376, 15.076], [0.707, 1.94, 7.575], [2.515, 3.323, 12.226], [5.08, 1.998, 7.644], [5.994, 0.32, 12.409], [9.058, 4.668, 22.158], [0.188, 7.773, 17.854], [7.664, 7.542, 17.728], [3.807, 2.081, 23.263], [7.307, 2.082, 23.265], [3.787, 4.545, 18.126], [5.556, 6.03, 23.638], [1.869, 8.903, 18.01], [2.044, 10.026, 19.973], [5.401, 7.28, 19.366], [5.542, 10.115, 20.115], [8.926, 8.987, 18.066], [0.303, 8.804, 21.882], [9.06, 3.226, 23.687], [3.806, 8.804, 21.879], [2.268, 7.306, 19.227], [6.31, 3.209, 16.381], [3.811, 6.082, 21.68], [2.128, 5.922, 15.418], [2.363, 8.991, 16.046], [7.301, 8.802, 21.88], [9.051, 9.916, 22.165], [7.305, 6.084, 21.68], [9.052, 0.782, 23.638], [1.981, 4.929, 20.076], [0.243, 6.473, 19.51], [5.554, 9.92, 22.168], [7.311, 3.554, 21.872], [2.056, 3.223, 23.681], [0.465, 0.903, 19.598], [5.335, 2.035, 19.485], [5.697, 3.609, 18.346], [9.062, 5.062, 19.986], [0.307, 6.084, 21.678], [5.559, 4.67, 22.156], [5.555, 0.785, 23.644], [0.304, 7.327, 23.268], [9.107, 10.438, 19.954], [3.805, 7.328, 23.268], [1.818, 2.908, 16.574], [9.051, 8.472, 23.692], [5.588, 4.803, 20.037], [9.006, 3.967, 18.262], [0.29, 5.079, 18.02], [7.265, 6.546, 19.443], [0.305, 2.08, 23.262], [2.054, 6.028, 23.634], [3.809, 3.552, 21.87], [2.055, 0.781, 23.635], [0.303, 0.833, 21.679], [9.052, 7.64, 19.814], [7.136, 0.808, 19.561], [7.301, 7.328, 23.269], [7.213, 5.039, 18.01], [1.798, 3.71, 18.441], [2.054, 9.915, 22.163], [3.958, 10.142, 15.957], [3.889, 6.098, 19.593], [0.438, 10.374, 17.898], [2.316, 2.022, 19.426], [7.64, 2.61, 18.803], [3.809, 9.75, 17.974], [3.813, 0.833, 21.681], [2.055, 8.471, 23.691], [3.887, 0.639, 19.462], [6.872, 0.771, 15.505], [7.302, 0.834, 21.682], [0.307, 3.553, 21.868], [5.552, 8.475, 23.697], [2.059, 4.667, 22.156], [9.055, 6.03, 23.636], [5.558, 3.228, 23.683], [6.666, 5.674, 12.073], [4.17, 2.674, 9.786], [0.485, 1.088, 15.854], [10.446, 2.646, 18.819], [8.494, 3.912, 11.361], [7.412, 10.294, 17.976], [4.871, 6.306, 15.618], [5.984, 8.19, 12.337], [3.642, 5.37, 14.885], [6.21, 4.415, 9.875], [9.876, 10.287, 8.299], [7.666, 2.585, 15.373], [9.008, 3.432, 16.261], [7.069, 6.329, 16.029], [7.44, 3.47, 13.949], [0.432, 7.854, 14.945], [9.35, 9.493, 11.76]]}, "structure_after_r2SCAN": {"cell_angstrom": [10.5, 10.5, 29.0], "elements": "O O Si O O O O O O Si Si O Si Si Si O O O Si O O O Si O O O Si Si O O Si O O O Si O Si O O Si O O O O O Si O Si O Si Si O O Si Si Si O O O O O Si O O O O Si Si O O O O Hf O O Hf Hf O O Hf O O O Hf O O O O O O O O O Hf O O O Hf Hf O O Hf O Hf O O Hf O Hf O Hf O O O Hf O Hf Hf O O O O O Hf Hf O Hf Hf Hf Hf O O O O O O Hf O O O O Hf O O O Na Na O O O O O Mo O Na Mo O Na O Na Na", "tags": "01111011100000101111101111100001011011100010001001100011011011101101010121122121111122211211222211222111122221212111122222112112111111221122222211111111111111111", "positions_angstrom": [[4.499, 5.243, 8.128], [9.851, 2.848, 9.493], [3.474, 2.248, 15.826], [5.253, 9.311, 14.529], [3.78, 5.548, 13.009], [5.368, 9.921, 7.957], [4.533, 1.512, 16.791], [9.225, 8.845, 16.065], [10.391, 7.01, 10.14], [0.792, 3.009, 8.778], [7.914, 2.068, 6.504], [8.447, 5.785, 8.637], [2.76, 0.124, 5.763], [0.438, 2.083, 5.993], [8.965, 7.223, 9.347], [2.792, 8.955, 5.35], [10.483, 7.703, 12.8], [8.911, 8.396, 8.332], [0.765, 7.249, 11.514], [7.931, 7.465, 10.65], [7.867, 9.228, 13.827], [0.823, 3.657, 5.609], [6.544, 7.053, 11.308], [5.983, 1.115, 9.957], [9.464, 0.723, 14.836], [8.302, 1.331, 11.16], [1.718, 2.129, 11.481], [3.788, 9.513, 8.151], [1.086, 4.467, 8.059], [6.609, 2.054, 5.499], [2.963, 7.455, 6.181], [5.413, 6.866, 10.126], [4.731, 3.863, 5.873], [2.979, 0.971, 14.951], [4.962, 5.406, 9.648], [4.02, 1.155, 5.345], [2.818, 4.897, 11.859], [1.978, 8.363, 11.25], [0.595, 10.328, 10.112], [8.201, 5.135, 7.18], [9.337, 1.757, 5.75], [6.716, 5.608, 6.611], [0.155, 2.283, 11.907], [8.079, 3.522, 7.208], [2.84, 0.066, 7.383], [6.01, 0.874, 8.373], [3.718, 4.828, 10.504], [5.057, 2.26, 6.031], [9.622, 5.495, 6.41], [9.348, 2.594, 11.01], [6.687, 1.346, 11.433], [3.342, 8.028, 7.658], [1.396, 0.926, 5.303], [5.08, 5.308, 6.598], [2.011, 9.874, 10.638], [6.916, 4.194, 11.353], [7.493, 1.018, 7.694], [2.432, 0.693, 11.653], [4.198, 3.471, 14.973], [1.676, 6.366, 6.198], [1.511, 5.764, 11.679], [6.313, 9.362, 13.346], [1.904, 2.616, 9.881], [4.261, 6.503, 5.8], [3.371, 9.804, 9.682], [6.175, 2.825, 11.875], [0.707, 5.04, 6.547], [8.496, 9.97, 15.184], [0.707, 1.94, 7.575], [2.539, 3.327, 12.235], [5.08, 1.998, 7.644], [6.213, 0.235, 12.451], [9.501, 4.449, 22.285], [0.561, 7.56, 17.988], [7.868, 7.517, 18.034], [4.25, 1.862, 23.391], [7.75, 1.863, 23.393], [4.247, 4.356, 18.234], [5.999, 5.811, 23.766], [2.236, 8.697, 18.09], [2.448, 9.789, 20.097], [5.8, 7.061, 19.629], [6.011, 9.915, 20.223], [9.326, 8.775, 18.246], [0.746, 8.586, 22.009], [9.502, 3.007, 23.815], [4.249, 8.585, 22.006], [2.704, 7.081, 19.286], [6.764, 2.994, 16.45], [4.254, 5.863, 21.807], [2.713, 5.887, 15.662], [2.588, 8.857, 16.118], [7.744, 8.584, 22.008], [9.494, 9.698, 22.292], [7.748, 5.865, 21.807], [9.495, 0.563, 23.765], [2.42, 4.69, 20.191], [0.667, 6.235, 19.63], [5.997, 9.701, 22.296], [7.754, 3.335, 21.999], [2.499, 3.004, 23.809], [0.884, 0.684, 19.716], [5.701, 1.747, 19.308], [6.159, 3.456, 18.413], [9.512, 4.818, 20.103], [0.75, 5.865, 21.806], [6.002, 4.451, 22.284], [5.998, 0.566, 23.772], [0.746, 7.108, 23.396], [9.537, 10.193, 20.117], [4.248, 7.109, 23.395], [2.231, 2.893, 16.607], [9.494, 8.253, 23.82], [6.054, 4.569, 20.145], [9.445, 3.749, 18.34], [0.719, 4.861, 18.127], [7.671, 6.306, 19.616], [0.748, 1.862, 23.389], [2.497, 5.809, 23.762], [4.252, 3.333, 21.997], [2.498, 0.562, 23.762], [0.746, 0.614, 21.806], [9.484, 7.388, 19.95], [7.569, 0.661, 19.668], [7.744, 7.109, 23.396], [7.707, 4.898, 18.051], [2.254, 3.49, 18.529], [2.497, 9.696, 22.29], [4.122, 10.097, 15.949], [4.3, 5.878, 19.721], [0.794, 10.163, 18.014], [2.766, 1.763, 19.446], [8.039, 2.527, 19.08], [4.122, 9.683, 17.989], [4.255, 0.614, 21.808], [2.497, 8.252, 23.818], [4.306, 0.358, 19.626], [7.207, 0.447, 15.616], [7.745, 0.615, 21.809], [0.75, 3.334, 21.995], [5.995, 8.256, 23.824], [2.501, 4.448, 22.284], [9.498, 5.811, 23.764], [6.0, 3.009, 23.81], [6.628, 5.596, 12.094], [4.182, 2.594, 9.916], [0.734, 1.165, 16.066], [10.894, 2.43, 18.931], [8.501, 3.924, 11.348], [8.061, 10.333, 18.036], [5.457, 6.095, 15.382], [6.008, 8.142, 12.336], [4.057, 5.291, 14.825], [6.196, 4.348, 9.874], [9.831, 10.292, 8.357], [8.05, 2.187, 15.488], [9.455, 2.922, 16.409], [7.564, 6.537, 16.138], [7.923, 2.913, 13.963], [0.729, 7.875, 14.957], [9.493, 9.578, 11.949]]}, "run_times": ["melt and quench of 2 cells with the learned potential PET-MAD, 64 runs (161 atoms): 1,928 to 7,036 s each on 4 vCPUs (AMD EPYC, Intel Xeon).", "r²SCAN relaxation, 127 runs (161 atoms): 103 to 718 s each on 16 vCPUs (AMD EPYC, Intel Xeon).", "HSE06 single point, 4 runs (161 atoms): 745 to 790 s each on 16 vCPUs (AMD EPYC, Intel Xeon)."]}